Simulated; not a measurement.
{"film": "amorphous Ga–Zn oxide (Ga:Zn = 1:5)", "defect": "an oxygen vacancy", "series": "Oxygen vacancies in amorphous Ga–Zn oxide (Ga:Zn = 1:5), from site to site", "method": "Plane-wave PAW DFT in our DFT code, at the one k-point (¼, ¼, ¼) and at the film's own fixed lattice. r²SCAN found the structures, with the middle of a smooth cutoff at 330 eV in the searches and then at 540 eV. HSE06, DD-PBE0 and HISS are single points at those structures, at 510 eV. DD-PBE0 has 1/ε∞ = 0.288 of exact exchange, by the film's calculated ε∞, and HISS is a double range-separated hybrid. An even number of electrons was relaxed without spin, and then tested for a lower magnetic state in r²SCAN, but in the hybrids only at saddles with a narrow gap. \"HSE06, relaxed\" is no single point, but has each structure converged again in HSE06. At each charge DFT relaxed starting structures about the site, and for a full shell that stayed there a learned potential proposed more. The lowest form at the site was taken, which needn't be the lowest in the cell. Where hops were searched, it then settled, step by step, into any lower minimum that it reaches with its electrons kept, either over less than 0.2 eV or, if that minimum is no hop away, by a way no higher than its lowest hop. Values are for the settled form unless they say otherwise. A vacancy lies at that O site of the perfect film which is left over when all O are matched to those by the least movement, so it can move while trapped electrons stay on some of the same metals. An ionised one often settles at another site, and its main level then includes that move. Annealing, which wasn't done, would let an ionised one find lower sites and the glass close up further about it, and so raise its levels. A formation energy has the Fermi level at the conduction edge, counts O from ½O₂ and H from ½H₂ at rest, and has Kumagai and Oba's correction for a charge's images. A level (q/q′) is the Fermi level at which those charges tie. Levels are counted from the same method's conduction edge in the perfect cell, with its atoms at rest, so a negative one is in the gap and a positive one in the band. That edge is at Γ, from a 2×2×2 mesh. Electrons that spread over more than a quarter of the atoms are the band's, and give no value. Atoms' shares and charges, lengths and harmonic wavenumbers are r²SCAN's. A free energy adds the ideal gas and three modes for each atom that comes or goes, and no other change in the film's vibrations or edges. To see whether the glass itself had relaxed, each full shell's form was undone, with any missing O put back in the best of up to 25 holes. A form one hop away wasn't, and may include such a gain. It's the end of one of the lowest few hops, and others may end lower. In, Ga and Zn count as bonded to O within 2.65, 2.35 and 2.5 Å, and to H within 2.45, 2.2 and 2.25. A bond to O is broken or made if it passes that by 0.15 Å on both sides. Coordinates are in Å from the O, the vacant site, the H or the middle of two H.", "film's_making": "The film is modelled by 7 cubic, periodic and stoichiometric cells of 150 atoms, with no surface and no hydrogen of their own. A learned potential cooled each from a melt, at 30 K/ps from 1,900 to 700 K, at no pressure. Most compositions were cooled more slowly, but those like this one then tend to crystallise. 1 more of this film's cells was dropped for beginning to crystallise. r²SCAN relaxed the cells to zero pressure, though a cube keeps a shear stress of about 1 GPa, and aged them: it put a vacancy (neutral, and +2) or a proton at each O, or a hydride beside each metal atom, relaxed, undid that and relaxed again, and kept any form that was over 0.04 eV lower with no O–O or metal–metal bond. A wider search can still find lower ones. A sputtered or ALD film isn't made so, and its structure may differ.", "known_errors": "At 34 sites r²SCAN's search was repeated with twice the effort and another seed. Of their 60 forms, 49 kept their energy within 0.05 eV. Seven came out lower, by up to 0.4 eV (about 30% of r²SCAN's gap), and four higher, by up to 0.75. Forms in five compositions were relaxed again in cells eight times as large, in r²SCAN at the lower cutoff and with no new search. Some bare vacancies then gave their electrons to the band, and fell by 0.4 to 1.5 eV (30% of r²SCAN's gap or more), so the small cell can hold forms that a film wouldn't. They were all three neutral ones whose filled level lay within 0.3 eV of the conduction edge, three of 13 from there to 0.7, and seven of nine at +1 within 0.6, but none of 13 deeper forms. With electrons kept at the defect, 39 levels moved by 0.05 eV (root mean square; 4% of that gap), and 81 formation energies by 0.06, but 20 others, in which more than five atoms move over 0.5 Å, by 0.18 (15%). At the same structures, 16 r²SCAN levels differed in VASP by 0.04 eV, and 40 formation energies by 0.07 (root mean squares; 3 and 5% of the gap). From each method's conduction edge, 29 levels lay on average 0.57 eV higher in r²SCAN than in the RPA with G₀W₀'s edge, and 0.40 higher in HSE06 (19 and 14% of G₀W₀'s gap). DD-PBE0's and HISS's differed from the RPA's by 2 and 5% of it (root mean squares), though their gaps are 17% wider. Where the ionised vacancy barely stays at its site, how far it settles depends on the search. ", "lab_check": "We found no measured thermodynamic level or formation energy of this defect in an amorphous film, so those and their trends with composition are unchecked. In crystalline ZnO, each method makes the vacancy deep, with no stable +1 charge, as is observed. Its filled level's depth there was 32% (1.0 eV) less than its absorption peak's energy in HSE06, which misses our bar of 0.8 eV, and 9 to 11% less in DD-PBE0 and HISS. With no bar set, 53 neutral vacancies' filled levels in amorphous InGaZnO₄ were compared with the mean optical depths of states in two sorts of transistor, which were put down to vacancies only by comparison with DFT. On average HSE06's were 17 and 31% too shallow, DD-PBE0's 36 and 13% too deep, and HISS's within 15%. HSE06's gap of amorphous InGaZnO₄ is 21% under measured ones, and DD-PBE0's and HISS's are 8 to 9% over.", "cell": {"atoms": "Ga12 Zn60 O78", "side_Å": 12.43, "film's_density_g/cm³": 5.27}, "site": "cell 2, site 83 (GaZn2), an O that was chosen at random, apart from its cell's others", "that_O_in_the_perfect_film": {"its_metals_(and_how_many_O_each_has)": "Ga at 1.83 Å (4 O), Zn at 1.93 Å (4 O), Zn at 2.00 Å (4 O)", "Bader_charge_e": -1.3, "electron's_potential_energy_over_the_mean_at_O_eV": 0.56, "atoms_within_3.5_Å_xyz": "O 0.00 0.00 0.00; Ga 0.79 0.48 -1.58; Zn -0.83 -1.74 -0.10; Zn 0.67 -0.03 1.88; O 1.07 2.30 -1.16; Zn 2.20 -1.75 -0.23; Zn 1.61 2.31 0.65; O 2.16 -1.18 1.61; O 2.38 -0.44 -1.71; O 0.68 -2.94 -0.61; O -1.70 2.15 1.66; O -2.29 -1.76 -1.43; O 0.03 0.30 -3.24; O -1.39 -2.50 1.71; O -0.67 -0.07 3.27; O 1.70 1.74 2.40"}, "cell's_gap_eV": {"r²SCAN": 1.29, "HSE06": 2.49, "DD-PBE0": 3.56, "HISS": 3.38, "HSE06, relaxed": 2.52}, "calculated_static_permittivity_in_the_correction": 11.1, "charges": [{"charge": "+2", "starting_structures": "28, of which 3 went to another place or bonding", "film's_change": {"furthest_move": "O by 1.33 Å", "move_over_0.5_Å": "4 O, 1 Ga and 4 Zn", "bonds_broken": "2 Zn–O", "bonds_made": "1 Ga–O and 3 Zn–O"}, "atoms_within_3.5_Å_xyz": "Zn -0.92 -2.09 -0.07; Zn 0.81 0.01 2.51; O 2.38 -0.03 -1.19; Zn 2.16 1.55 0.29; O 1.86 -1.15 1.55; Zn 2.09 -1.74 -0.27; O 1.20 2.33 -1.31; Ga 1.51 1.00 -2.50; O -1.65 2.05 1.62; O 0.69 -3.00 -0.56; O -2.26 -1.73 -1.38; O -1.39 -2.47 1.78; O 1.89 1.65 2.27", "formation_energy_eV": {"r²SCAN": 3.96, "HSE06": 4.37, "DD-PBE0": 5.33, "HISS": 5.45, "HSE06, relaxed": 4.38}, "of_which_the_images'_correction_in_r²SCAN_eV": 0.56, "a_lower_form_one_hop_away": {"hop": "the vacancy moves", "barrier_in_r²SCAN_eV": 0.55, "formation_energy_eV": {"r²SCAN": 3.38, "HSE06": 3.78, "DD-PBE0": 4.72, "HISS": 4.76, "HSE06, relaxed": 3.78}}}, {"charge": "+1", "starting_structures": "6, of which 1 gave electrons to the conduction band", "trapped_electrons": {"of_the_highest_filled_level": "Ga with 3 O has 30% (and gains 0.53 e), Zn with 3 O has 13% (and gains 0.16 e)", "closest_of_those_metals": "Ga–Zn at 3.06 Å, against 3.12 in the perfect film"}, "film's_change": {"furthest_move": "O by 1.07 Å", "move_over_0.5_Å": "3 O and 2 Zn", "bonds_broken": "2 Zn–O", "bonds_made": "2 Zn–O"}, "trapped_electrons'_Kohn–Sham_level_eV": {"r²SCAN": -0.85, "HSE06": -1.53, "DD-PBE0": -2.5, "HISS": -2.12, "HSE06, relaxed": -1.47}, "formation_energy_eV": {"r²SCAN": 4.01, "HSE06": 4.17, "DD-PBE0": 4.7, "HISS": 4.94, "HSE06, relaxed": 4.18}, "of_which_the_images'_correction_in_r²SCAN_eV": 0.16}, {"charge": "0", "starting_structures": "36", "trapped_electrons": {"of_the_highest_filled_level": "Ga with 3 O has 23% (and gains 0.75 e), Zn with 3 O has 18% (and gains 0.37 e)", "closest_of_those_metals": "Ga–Zn at 2.52 Å, against 3.12 in the perfect film"}, "film's_change": {"furthest_move": "O by 0.60 Å", "move_over_0.5_Å": "1 O and 1 Zn", "bonds_broken": "1 Zn–O"}, "atoms_within_3.5_Å_xyz": "Ga 0.56 0.28 -1.44; Zn -0.70 -1.51 -0.18; Zn 0.80 -0.06 2.28; O 0.92 2.16 -1.05; Zn 1.60 2.21 0.70; Zn 2.21 -1.74 -0.25; O 2.32 -0.38 -1.65; O 2.09 -1.18 1.61; O 0.70 -2.91 -0.62; O -1.62 2.12 1.58; O -1.33 -2.36 1.63; O -2.27 -1.71 -1.43; O 0.08 0.34 -3.27; O -0.72 0.00 3.37", "trapped_electrons'_Kohn–Sham_level_eV": {"r²SCAN": -0.56, "HSE06": -1.2, "DD-PBE0": -2.14, "HISS": -1.68, "HSE06, relaxed": -1.21}, "formation_energy_eV": {"r²SCAN": 3.71, "HSE06": 3.59, "DD-PBE0": 3.68, "HISS": 4.03, "HSE06, relaxed": 3.58}}], "level_(+2/0)_from_the_conduction_edge_eV": {"r²SCAN": -0.12, "HSE06": -0.39, "DD-PBE0": -0.83, "HISS": -0.71, "HSE06, relaxed": -0.4}, "that_level_with_the_lower_forms_one_hop_away_eV": {"r²SCAN": 0.17, "HSE06": -0.09, "DD-PBE0": -0.52, "HISS": -0.36, "HSE06, relaxed": -0.1}, "stable_charge_at_the_conduction_edge,_before_any_hop": {"r²SCAN": "0", "HSE06": "0", "DD-PBE0": "0", "HISS": "0", "HSE06, relaxed": "0"}, "those_methods_agree_on_it": true, "levels_with_every_charge_at_the_chosen_site_eV": {"(+2/+1)": {"r²SCAN": 0.05, "HSE06": -0.2, "DD-PBE0": -0.63, "HISS": -0.51, "HSE06, relaxed": -0.21}, "(+1/0)": {"r²SCAN": -0.29, "HSE06": -0.58, "DD-PBE0": -1.02, "HISS": -0.91, "HSE06, relaxed": -0.59}}, "correlation_energy_U_there,_the_second_electron's_level_less_the_first's_eV": {"r²SCAN": -0.34, "HSE06": -0.38, "DD-PBE0": -0.39, "HISS": -0.4, "HSE06, relaxed": -0.39}, "notes": ["At charge +2, the film doesn't go back once the defect is undone, but in r²SCAN stays 0.13 eV over where it began.", "In r²SCAN, the other charge is the stable one after that hop."], "note_on_the_runs": "A run of rough relaxations has up to four, with the time of all and the steps of the longest.", "run_times": ["rough r²SCAN relaxations of a search, in our DFT code, 32 runs (149 to 150 atoms): 48 to 2,559 s each on 4 vCPUs (AMD EPYC, Intel Xeon).", "relaxations with a learned potential, and not DFT, 2 runs (149 atoms): 4 s each on one shared H100.", "r²SCAN relaxation and single point, in our DFT code, 6 runs (149 to 150 atoms): 159 to 328 s each on 8 vCPUs (AMD EPYC, Intel Xeon).", "single points in HSE06, DD-PBE0, HISS, with the search for lower states, in our DFT code, 4 runs (149 to 150 atoms): 37 to 103 s each on one H100.", "HSE06 relaxation and single point, in our DFT code, 4 runs (149 to 150 atoms): 19 to 62 s each on one H100.", "the molecule O₂ in each method, in our DFT code (2 atoms): 270 s on 8 vCPUs (AMD EPYC).", "r²SCAN force constants by finite differences, in our DFT code (150 atoms): 174 s on 8 vCPUs (AMD EPYC).", "single points in r²SCAN, HSE06, DD-PBE0, HISS, with the search for lower states, in our DFT code (150 atoms): 101 s on one H100.", "single points in HSE06, with the search for lower states, in our DFT code (150 atoms): 35 s on one H100."]}